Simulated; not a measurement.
{"formula": "SmCo9Si4", "space_group": "I4/mcm", "property": "Bader charges", "method": {"name": "r²SCAN, with Bader's analysis of the density", "program": "our DFT code", "known_error": "In our tests on ten compounds of lanthanides with 4f in the core, our DFT code's charge on the lanthanide was 0.03 to 0.08 e higher than VASP's, and no other element's differed by more."}, "notes": ["Sites are numbered by element in the order of the structure's list, and are given only where an element's atoms differ by 0.05 e or more.", "A Bader charge is not an oxidation state: in a salt it's usually smaller, and in an alloy it also counts how the atoms share the space.", "Our own script averages the atoms' charges, and gives any maximum of the density on a bond between two like atoms of a non-metal or metalloid to those atoms.", "Electrons between the atoms, as in an electride, count as an atom's unless the density has a maximum there.", "The remaining notes are on the crystal's structure and ground state.", "Sm is calculated as trivalent, with its 4f electrons held in the core, so their moment and levels are left out. Its PAW file is pslibrary's, regenerated with an added f projector that was set by agreement with VASP.", "r²SCAN can give a metal moments that are too large, or that the real one lacks, and can choose the wrong order."], "structure": {"cell": {"a": 7.672, "c": 11.557}, "sites": [["Sm", "4a", 0, 0, 0.25], ["Co", "4d", 0, 0.5, 0], ["Co", "16k", 0.0682, 0.1964, 0], ["Co", "16l", 0.1288, 0.6288, 0.3197], ["Si", "16l", 0.1674, 0.6674, 0.1244]], "relaxed_in": "r²SCAN", "starting_structure": "a measured one from the Crystallography Open Database"}, "values": {"mean_charges_e": {"Sm": 1.67, "Co": -0.25, "Si": 0.14}, "charges_of_unlike_sites_e": {"Co1": -0.39, "Co2": -0.13, "Co3": -0.34}, "mean_basin_volumes_Å3": {"Sm": 16.7, "Co": 11.6, "Si": 12.2}}, "ground_state": {"method": "r²SCAN", "program": "our DFT code", "energy_above_hull_meV_per_atom": 0, "magnetic_order_without_4f_moments": "ferromagnetic"}, "run_times": {"this_property": ["Our DFT code, r²SCAN single point with Bader charges (28 atoms, 400 k-points, spin-polarised): 2.5 min on 16 vCPUs (AMD EPYC)."]}}